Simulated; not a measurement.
{"formula": "MnTiWO6", "space_group": "P-31c", "property": "altermagnetism and spin splitting", "method": {"name": "r²SCAN+U (U = 1.7 eV on Mn, 1.4 eV on Ti and 3 eV on W)", "program": "dft", "known_error": "Its classing of a given order agreed with a second analysis for all 137 antiferromagnets in our tests, and r²SCAN overstated the largest splitting by 40% in the one metal that we set against photoemission (Yang et al., arXiv:2405.12575)."}, "notes": ["These values belong to the calculated collinear order, which may well not be the real one, and another order would have others.", "In the calculated order, spins are opposed in all of the Mn–Mn pairs at 4.59 Å and in none at 5.08 Å. The real crystal's pattern can be another.", "A mean splitting is over a k-mesh with points where symmetry allows no splitting, which in our tests made it typically 5% too low, and can hide most of a small one.", "The remaining notes are on the crystal's structure and ground state.", "In our tests on oxides of divalent Mn or Ni, the gap in r²SCAN with a U was mostly too narrow, by up to 1.8 eV.", "r²SCAN+U can choose the wrong magnetic order, or give one to a crystal that really has none."], "structure": {"cell": {"a": 5.079, "c": 9.189}, "sites": [["Mn", "2b", 0, 0, 0], ["Ti", "2c", "1/3", "2/3", 0.25], ["W", "2d", "2/3", "1/3", 0.25], ["O", "12i", 0.006, 0.3613, 0.6363]], "relaxed_in": "r²SCAN+U (U = 1.7 eV on Mn, 1.4 eV on Ti and 3 eV on W)", "starting_structure": "a calculated one from the Alexandria database"}, "values": {"is_altermagnet": true, "largest_spin_moment_within_a_sphere_μB": 4.28, "wave_type": "g", "mean_splitting_in_the_top_1_eV_of_filled_states_eV": 0.006, "mean_splitting_in_the_bottom_1_eV_of_empty_states_eV": 0.006, "largest_splitting_in_those_filled_states_eV": 0.029, "is_clearly_below_other_sorts_of_order": null, "best_other_order_less_best_altermagnet_meV_per_magnetic_atom": 1.5}, "ground_state": {"method": "r²SCAN+U", "program": "dft", "energy_above_hull_meV_per_atom": 61, "magnetic_order": "antiferromagnetic"}, "notes_on_the_results": {"notes": ["It is an altermagnet, of g-wave type. No translation or inversion takes one spin's atoms to the other's, but a twofold rotation does. So the two spins' bands are split, with a sign that changes across four surfaces through Γ. Of the orders that were searched, the best that isn't an altermagnet lies 1.5 meV per Mn higher. That compares the best order of each sort on the structure and k-points of the search's rougher runs, and so leaves out what each gains by relaxing. An order that alternates from cell to cell is no altermagnet. For each of the 3 distinct ways to double the cell, the one that is most like this order was also run, with no atom moved from this order's own relaxed structure. The lowest of those, which alternates across the (101) planes, lies 2.4 meV per Mn higher. The energy that is given for the best other order counts the lowest of the doubled cells too.", "The splittings leave out spin–orbit coupling, and are between each band and the same band of the other spin at its k-point. The largest splitting found in the top 1 eV of the filled states is 0.029 eV, between −0.38 and −0.36 eV from the valence top, at a point near k = (0.25, 0, 0.2). Bands are paired in order of energy, which understates a splitting where they cross. Here k is in the reciprocal axes of the conventional cell."]}, "run_times": {"this_property": ["r²SCAN+U single point, 4 runs (spin-polarised): from 11 s (18 atoms, 144 k-points) to 62 s (36 atoms, 72 k-points) on 16 vCPUs (AMD EPYC), summing to 2.1 min."]}}